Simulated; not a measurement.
{"formula": "KLiZnCl4", "space_group": "P2_1/m", "property": "Bader charges", "method": {"name": "r²SCAN+rVV10, with Bader's analysis of the density", "program": "our DFT code", "known_error": "In our tests on over 100 crystals, our DFT code's and VASP's mean charges of an element differed by 0.01 e in the median, and by about 0.3 e at most, in perchlorates, where our DFT code's match a calculation with all the electrons."}, "notes": ["A Bader charge is not an oxidation state: in a salt it's usually smaller, and in an alloy it also counts how the atoms share the space.", "Our own script averages the atoms' charges, and gives any maximum of the density on a bond between two like atoms of a non-metal or metalloid to those atoms.", "The remaining notes are on the crystal's structure and ground state.", "The gap of a halide in r²SCAN+rVV10 is typically 25 to 35% too narrow, by our tests."], "structure": {"cell": {"a": 6.048, "b": 6.844, "c": 8.392, "beta": 105.13}, "sites": [["K", "2e", 0.2296, 0.25, 0.0579], ["Li", "2e", 0.1401, 0.25, 0.4995], ["Zn", "2e", 0.7621, 0.25, 0.6787], ["Cl", "2e", 0.5016, 0.25, 0.4371], ["Cl", "2e", 0.6522, 0.25, 0.9126], ["Cl", "4f", 0.0321, 0.0051, 0.708]], "relaxed_in": "r²SCAN+rVV10", "starting_structure": "a calculated one from the Alexandria database"}, "values": {"mean_charges_e": {"K": 0.88, "Li": 0.91, "Zn": 1.15, "Cl": -0.74}, "mean_basin_volumes_Å3": {"K": 21.5, "Li": 3.8, "Zn": 12.1, "Cl": 32.5}}, "ground_state": {"method": "r²SCAN+rVV10", "program": "our DFT code", "energy_above_hull_meV_per_atom": 35, "magnetic_order": "none"}, "run_times": {"this_property": ["Our DFT code, r²SCAN+rVV10 single point with Bader charges (14 atoms, 120 k-points): 16 s on 16 vCPUs (Intel Xeon)."]}}